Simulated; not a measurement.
{"series": "Knocking atoms off Si(110), with one H on each top Si atom, then modified (added H: 4 in the cell, or 3.2 per nm²), along the normal", "what_changes": "the kicked atoms", "about": "These values are gathered from the members' own records, and the series may have further members that aren't given here. A pair of members is compared in the methods that have both. The methods disagree on it if two put it in opposite orders, each by more than any stated margin, and it's otherwise too close to tell if one is within that margin. Signs are counted likewise. A percentage is null where the mean size is within the margin. Agreement between methods doesn't show that they're right.", "quantities": [{"quantity": "the least kick that takes it off, in eV", "methods_and_checks": ["Molecular dynamics in r²SCAN in VASP, on few k-points, with each threshold found to within 3%. Where surfaces are compared, each has one site, chosen for its few bonds to the host, and beside a foreign atom if any is. It needn't be the easiest site. A group's atoms all get the same velocity, and the threshold for a recoil of just one of them could be quite different. A sample was searched again in other functionals. Three thresholds in r²SCAN were checked against electron-beam damage. A threshold's largest part is the energy to free an atom, which was checked by 24 elements' cohesive energies, without zero-point or spin–orbit terms. In r²SCAN those are a mean of 0.36 eV (6%) off, and the differences between elements 0.51 eV (25%), of which 94% have the right sign. The three thresholds meet the marks that were set beforehand, but those differences miss theirs, of 20%, so a comparison between elemental solids is rough."], "members": [{"member": "H from atom 84, with 1 bond to Si", "r²SCAN": 4.21}, {"member": "SiH₃ from atom 62, with 1 bond to Si", "r²SCAN": 3.99}]}, {"quantity": "the frozen removal energy, in eV", "methods_and_checks": ["In VASP, on few k-points. The energy to take the kicked atoms far away with every atom frozen, theirs and the slab's, as single points on the r²SCAN structure. The slab and the free atoms are each neutral, and each the lowest that a few starting spins led to. The other methods start from r²SCAN's electronic states, and only rVV10 has long-range dispersion. Nothing relaxes, so it's more than a desorption energy. It can't be measured."], "members": [{"member": "H from atom 84, with 1 bond to Si", "r²SCAN": 3.82, "r²SCAN+rVV10": 3.83, "PBEsol": 3.84, "RPBE": 3.69, "HSE06": 3.8}, {"member": "SiH₃ from atom 62, with 1 bond to Si", "r²SCAN": 2.88, "r²SCAN+rVV10": 3.04, "PBEsol": 3.04, "RPBE": 2.55, "HSE06": 2.9}], "agreement": {"margin": 0.1, "all methods": {"on_each_member's_sign": {"agree": 2, "disagree": 0}, "on_each_pair's_order": {"agree": 1, "disagree": 0}}, "r²SCAN+rVV10 against r²SCAN": {"on_each_member's_sign": {"agree": 2, "disagree": 0}, "on_each_pair's_order": {"agree": 1, "disagree": 0}, "mean_difference": 0.085, "mean_absolute_difference_as_percent_of_the_mean_size": 2.5, "mean_absolute_difference_in_changes_between_members_as_percent_of_their_mean_size": 16.0}, "PBEsol against r²SCAN": {"on_each_member's_sign": {"agree": 2, "disagree": 0}, "on_each_pair's_order": {"agree": 1, "disagree": 0}, "mean_difference": 0.09, "mean_absolute_difference_as_percent_of_the_mean_size": 2.7, "mean_absolute_difference_in_changes_between_members_as_percent_of_their_mean_size": 14.9}, "RPBE against r²SCAN": {"on_each_member's_sign": {"agree": 2, "disagree": 0}, "on_each_pair's_order": {"agree": 1, "disagree": 0}, "mean_difference": -0.23, "mean_absolute_difference_as_percent_of_the_mean_size": 6.9, "mean_absolute_difference_in_changes_between_members_as_percent_of_their_mean_size": 21.3}, "HSE06 against r²SCAN": {"on_each_member's_sign": {"agree": 2, "disagree": 0}, "on_each_pair's_order": {"agree": 1, "disagree": 0}, "mean_difference": 0.0, "mean_absolute_difference_as_percent_of_the_mean_size": 0.6, "mean_absolute_difference_in_changes_between_members_as_percent_of_their_mean_size": 4.3}}}]}